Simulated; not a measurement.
{"formula": "RuCuAl", "space_group": "Cmmm", "property": "optical response and colour of a metal", "method": {"name": "r²SCAN", "program": "dft", "known_error": "In our tests on 21 metals, its reflectance near 633 nm missed the measured one by 4 percentage points in the median, but by 19 to 28 in copper, TiN and AuAl₂, and in an earlier test by 38 in VN."}, "notes": ["The spectrum is that of independent particles, without local fields or spin–orbit coupling. The free electrons' damping isn't calculated, but taken as 0.1 eV. The transitions between bands are smeared by 0.1 eV, and their lifetimes, which would smooth peaks and dips, are left out.", "A reflectance is a flat surface's at normal incidence, and the colour is that of its mirror reflection in daylight. They and ε are means over polarisations. The film is free-standing and has that mean ε, and the sunlight is AM1.5G. The sphere is far smaller than the wavelength, and a value for a range is a mean over photon energy. The dip is the lowest clear local minimum from 390 to 750 nm, and its place is only rough.", "r²SCAN puts the filled d bands of Cu too high, so any transitions from them begin too low, in a true metal by some tenths of an eV.", "The lowest plasmon is taken as the first energy at which ε₁ rises through zero with an ε₂ under 2, or under 5 if that zero is sharp. The strongest peak of energy loss can lie far higher. Over 8 eV ε₁ often grazes zero, so the plasmon can be many eV wide, and another zero could have counted. Its energy hasn't been tested against measurement."], "structure": {"cell": {"a": 4, "b": 12.469, "c": 3.089}, "sites": [["Ru", "4i", 0, 0.3401, 0], ["Cu", "2a", 0, 0, 0], ["Cu", "2c", 0.5, 0, 0.5], ["Al", "4j", 0, 0.1707, 0.5]], "relaxed_in": "r²SCAN", "starting_structure": "a calculated one from the Alexandria database"}, "values": {"unscreened_plasma_energy_of_free_electrons_eV": 4.51, "least_unscreened_plasma_energy_over_polarisations_eV": 3.24, "polarisation_of_plasmon_and_onset": "along a", "lowest_plasmon_eV": 19.08, "interband_onset_eV": null, "reflectance_percent": {"450 nm": 53, "550 nm": 56, "633 nm": 57, "650 nm": 56}, "permittivity_at_633_nm": {"ε1": -0.15, "ε2": 24}, "dip_in_reflectance": {"wavelength_nm": 740, "reflectance_percent": 53}, "interband_ε2": {"0.5 eV": 39, "0.75 eV": 42, "1 eV": 31, "1.25 eV": 20, "1.5 eV": 21, "2 eV": 23, "3 eV": 12, "5 eV": 5.8}, "plasmonic_quality_−ε1/ε2_at_633_nm": 0.01, "colour_CIELAB": {"L*": 79, "a*": 1, "b*": 3, "C*": 3}, "sunlight_absorbed_by_an_opaque_piece_percent": 42, "daylight_through_a_10_nm_film_percent": 23, "width_of_hyperbolic_range_eV": 0.0, "absorption_of_a_small_sphere_in_water_um2_per_um3": {"400 to 700 nm": 16, "700 to 1350 nm": 5.5}, "mean_interband_ε2_from_800_to_2500_nm": 31}, "ground_state": {"method": "r²SCAN", "program": "dft", "energy_above_hull_meV_per_atom": 90, "magnetic_order": "none"}, "notes_on_the_results": {"notes": ["The free electrons' plasma energy is 4.51 eV (5.8 along a, 3.2 along b and 4.0 along c). The plasmon is given for light polarised along a, where the crystal conducts best. That polarisation's ε₁ first rises through zero at 1.67 eV, but with an ε₂ of 15 that is too damped to count as a plasmon. The lowest zero that is sharp, or has little loss, is the plasmon at 19.08 eV.", "Up to 8 eV, the mean ε₂ of the transitions between bands has local peaks of 46 at 0.6 eV, 25 at 1.8 eV and 7.9 at 6.8 eV. For light polarised along a, the ε₂ of the transitions between bands is already over 1 at 0.3 eV, the lowest energy that is looked at, so no onset is given. A clear window, in which it stays under 1 just above the plasmon, is looked for only where the plasmon lies under 5 eV.", "At 633 nm, by axis, ε is −0.97 + 20i along a, −4.3 + 31i along b and 4.8 + 22i along c. Depending on the polarisation, it reflects 54% along a, 63% along b and 53% along c, a contrast of 10 points.", "Between 0.5 and 5 eV, a small sphere of it in water absorbs with its most prominent peak at 4.60 eV, where its cross-section for each volume is 60 μm² per μm³ and ε is −0.03 + 5.3i for the polarisation that absorbs most. The sphere's plasmon needs ε₁ near −3.5 and a small ε₂.", "From 0.43 eV to 1.66 eV, ε₁ is negative for one polarisation and positive for another, and that is the widest of several such stretches. But to count as hyperbolic it has to be larger in size than ε₂ in both, and no such range is 0.05 eV wide. Within that stretch it comes nearest at 1.34 eV, where ε is −13 + 14i along a, 15 + 24i along b and 1.8 + 24i along c."]}, "run_times": {"this_property": ["r²SCAN single point with independent-particle optics (6 atoms, 768 k-points, 74 bands, k·p interpolation between the k-points): 98 s on 4 vCPUs (Intel Xeon)."]}}